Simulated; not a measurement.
{"series": "the reactions of one O vacancy (at O270, a vacancy of O) in a stack of SiO₂ on the polar faces of 4H-SiC, by the reagent", "what_changes": "the reagent", "about": "These values are gathered from the members' own records, and the series may have further members that aren't given here. A pair of members is compared in the methods that have both. The methods disagree on it if two put it in opposite orders, each by more than any stated margin, and it's otherwise too close to tell if one is within that margin. Signs are counted likewise. A percentage is null where the mean size is within the margin. Agreement between methods doesn't show that they're right.", "quantities": [{"quantity": "the barrier from the start, in eV", "methods_and_checks": ["Plane-wave PAW DFT, with waves that fade out about a cutoff of 510 eV and end at 561, the one k-point (¼, ¼, ¼) and 0.01 eV of Gaussian smearing. A learned potential proposed each route, and r²SCAN and HSE06 each relaxed its ends and its elastic band, unless a member's note says otherwise. The other hybrids are single points on HSE06's path, and the other functionals on r²SCAN's. Each member has its own lowest route, so the partner atoms can differ, as well as what the series changes. A route has a start and an end. Each is this route's own local minimum, with the reactants or the products side by side, and their lowest form can lie well under it. A site alone was relaxed once from the clean stack's structure, with no search for lower forms. Against 10 measured activation energies of H₂'s reaction with dangling bonds and of the H's loss, with zero-point terms, HSE06 was 0.35 eV off on average (16% of their size). That missed our marks, but beat predicting no change between like cases. The others' mean misses were: HISS 0.36 eV (17%), r²SCAN 0.39 eV (18%). At the Si and Ge of a channel, its barriers counted from H₂ in the gas were on average 0.33 eV too low (21%), and its energies to free an H atom 0.48 eV too high (18%). Some of the measured barriers count from H₂ dissolved in the oxide, which could move that first error by 0.1 eV (6%) either way. Those are all in Si, SiGe, SiC or SiO₂, and no other material's, passivant's or step's energy was checked."], "members": [{"member": "H₂", "note": "The step is Si–Si + H₂ → Si–H + H–Si.", "HSE06": 2.48, "HISS": 2.59, "r²SCAN": 2.44, "r²SCAN+rVV10": 2.45, "RPBE": 2.64}, {"member": "H₂O", "note": "The step is Si–Si + H₂O → Si–OH + H–Si. In HSE06 and r²SCAN the program warned that an end may lie above its minimum, which would make the barrier from it too low.", "HSE06": 1.91, "HISS": 1.96, "r²SCAN": 1.89, "r²SCAN+rVV10": 1.88, "RPBE": 2.25}, {"member": "an H atom", "note": "The step is Si–Si + a free H atom → Si• + H–Si, or a bridge of H.", "HSE06": 0.16, "HISS": 0.15, "LC-ωPBE": 0.16, "r²SCAN": 0.11, "r²SCAN+rVV10": 0.11, "RPBE": 0.24}], "agreement": {"margin": 0.05, "all methods": {"on_each_member's_sign": {"agree": 3, "disagree": 0}, "on_each_pair's_order": {"agree": 3, "disagree": 0}}, "HISS against HSE06": {"on_each_member's_sign": {"agree": 3, "disagree": 0}, "on_each_pair's_order": {"agree": 3, "disagree": 0}, "mean_difference": 0.05, "mean_absolute_difference_as_percent_of_the_mean_size": 3.7, "mean_absolute_difference_in_changes_between_members_as_percent_of_their_mean_size": 5.2}, "r²SCAN against HSE06": {"on_each_member's_sign": {"agree": 3, "disagree": 0}, "on_each_pair's_order": {"agree": 3, "disagree": 0}, "mean_difference": -0.0367, "mean_absolute_difference_as_percent_of_the_mean_size": 2.4, "mean_absolute_difference_in_changes_between_members_as_percent_of_their_mean_size": 1.3}, "r²SCAN+rVV10 against HSE06": {"on_each_member's_sign": {"agree": 3, "disagree": 0}, "on_each_pair's_order": {"agree": 3, "disagree": 0}, "mean_difference": -0.0367, "mean_absolute_difference_as_percent_of_the_mean_size": 2.4, "mean_absolute_difference_in_changes_between_members_as_percent_of_their_mean_size": 0.9}, "RPBE against HSE06": {"on_each_member's_sign": {"agree": 3, "disagree": 0}, "on_each_pair's_order": {"agree": 3, "disagree": 0}, "mean_difference": 0.193, "mean_absolute_difference_as_percent_of_the_mean_size": 12.7, "mean_absolute_difference_in_changes_between_members_as_percent_of_their_mean_size": 11.2}}}, {"quantity": "the reverse barrier, in eV", "methods_and_checks": ["Plane-wave PAW DFT, with waves that fade out about a cutoff of 510 eV and end at 561, the one k-point (¼, ¼, ¼) and 0.01 eV of Gaussian smearing. A learned potential proposed each route, and r²SCAN and HSE06 each relaxed its ends and its elastic band, unless a member's note says otherwise. The other hybrids are single points on HSE06's path, and the other functionals on r²SCAN's. Each member has its own lowest route, so the partner atoms can differ, as well as what the series changes. A route has a start and an end. Each is this route's own local minimum, with the reactants or the products side by side, and their lowest form can lie well under it. A site alone was relaxed once from the clean stack's structure, with no search for lower forms. Against 10 measured activation energies of H₂'s reaction with dangling bonds and of the H's loss, with zero-point terms, HSE06 was 0.35 eV off on average (16% of their size). That missed our marks, but beat predicting no change between like cases. The others' mean misses were: HISS 0.36 eV (17%), r²SCAN 0.39 eV (18%). At the Si and Ge of a channel, its barriers counted from H₂ in the gas were on average 0.33 eV too low (21%), and its energies to free an H atom 0.48 eV too high (18%). Some of the measured barriers count from H₂ dissolved in the oxide, which could move that first error by 0.1 eV (6%) either way. Those are all in Si, SiGe, SiC or SiO₂, and no other material's, passivant's or step's energy was checked."], "members": [{"member": "H₂", "note": "The step is Si–Si + H₂ → Si–H + H–Si.", "HSE06": 2.94, "HISS": 3.23, "r²SCAN": 2.88, "r²SCAN+rVV10": 2.88, "RPBE": 2.65}, {"member": "H₂O", "note": "The step is Si–Si + H₂O → Si–OH + H–Si. In HSE06 and r²SCAN the program warned that an end may lie above its minimum, which would make the barrier from it too low.", "HSE06": 3.08, "HISS": 3.31, "r²SCAN": 3.18, "r²SCAN+rVV10": 3.18, "RPBE": 3.04}, {"member": "an H atom", "note": "The step is Si–Si + a free H atom → Si• + H–Si, or a bridge of H.", "HSE06": 1.21, "HISS": 1.31, "LC-ωPBE": 1.27, "r²SCAN": 1.21, "r²SCAN+rVV10": 1.19, "RPBE": 1.05}], "agreement": {"margin": 0.05, "all methods": {"on_each_member's_sign": {"agree": 3, "disagree": 0}, "on_each_pair's_order": {"agree": 3, "disagree": 0}}, "HISS against HSE06": {"on_each_member's_sign": {"agree": 3, "disagree": 0}, "on_each_pair's_order": {"agree": 3, "disagree": 0}, "mean_difference": 0.207, "mean_absolute_difference_as_percent_of_the_mean_size": 8.6, "mean_absolute_difference_in_changes_between_members_as_percent_of_their_mean_size": 10.2}, "r²SCAN against HSE06": {"on_each_member's_sign": {"agree": 3, "disagree": 0}, "on_each_pair's_order": {"agree": 3, "disagree": 0}, "mean_difference": 0.0133, "mean_absolute_difference_as_percent_of_the_mean_size": 2.2, "mean_absolute_difference_in_changes_between_members_as_percent_of_their_mean_size": 8.6}, "r²SCAN+rVV10 against HSE06": {"on_each_member's_sign": {"agree": 3, "disagree": 0}, "on_each_pair's_order": {"agree": 3, "disagree": 0}, "mean_difference": 0.00667, "mean_absolute_difference_as_percent_of_the_mean_size": 2.5, "mean_absolute_difference_in_changes_between_members_as_percent_of_their_mean_size": 8.6}, "RPBE against HSE06": {"on_each_member's_sign": {"agree": 3, "disagree": 0}, "on_each_pair's_order": {"agree": 3, "disagree": 0}, "mean_difference": -0.163, "mean_absolute_difference_as_percent_of_the_mean_size": 6.8, "mean_absolute_difference_in_changes_between_members_as_percent_of_their_mean_size": 13.4}}}, {"quantity": "the reaction energy, in eV", "methods_and_checks": ["Plane-wave PAW DFT, with waves that fade out about a cutoff of 510 eV and end at 561, the one k-point (¼, ¼, ¼) and 0.01 eV of Gaussian smearing. A learned potential proposed each route, and r²SCAN and HSE06 each relaxed its ends and its elastic band, unless a member's note says otherwise. The other hybrids are single points on HSE06's path, and the other functionals on r²SCAN's. Each member has its own lowest route, so the partner atoms can differ, as well as what the series changes. A route has a start and an end. Each is this route's own local minimum, with the reactants or the products side by side, and their lowest form can lie well under it. A site alone was relaxed once from the clean stack's structure, with no search for lower forms. Against 10 measured activation energies of H₂'s reaction with dangling bonds and of the H's loss, with zero-point terms, HSE06 was 0.35 eV off on average (16% of their size). That missed our marks, but beat predicting no change between like cases. The others' mean misses were: HISS 0.36 eV (17%), r²SCAN 0.39 eV (18%). At the Si and Ge of a channel, its barriers counted from H₂ in the gas were on average 0.33 eV too low (21%), and its energies to free an H atom 0.48 eV too high (18%). Some of the measured barriers count from H₂ dissolved in the oxide, which could move that first error by 0.1 eV (6%) either way. Those are all in Si, SiGe, SiC or SiO₂, and no other material's, passivant's or step's energy was checked."], "members": [{"member": "H₂", "note": "The step is Si–Si + H₂ → Si–H + H–Si.", "HSE06": -0.46, "HISS": -0.64, "r²SCAN": -0.44, "r²SCAN+rVV10": -0.43, "RPBE": -0.01}, {"member": "H₂O", "note": "The step is Si–Si + H₂O → Si–OH + H–Si. In HSE06 and r²SCAN the program warned that an end may lie above its minimum, which would make the barrier from it too low.", "HSE06": -1.17, "HISS": -1.35, "r²SCAN": -1.29, "r²SCAN+rVV10": -1.3, "RPBE": -0.79}, {"member": "an H atom", "note": "The step is Si–Si + a free H atom → Si• + H–Si, or a bridge of H.", "HSE06": -1.05, "HISS": -1.16, "LC-ωPBE": -1.11, "r²SCAN": -1.1, "r²SCAN+rVV10": -1.07, "RPBE": -0.81}], "agreement": {"margin": 0.05, "all methods": {"on_each_member's_sign": {"agree": 2, "disagree": 0, "too_close_to_tell": 1}, "on_each_pair's_order": {"agree": 2, "disagree": 0, "too_close_to_tell": 1}}, "HISS against HSE06": {"on_each_member's_sign": {"agree": 3, "disagree": 0}, "on_each_pair's_order": {"agree": 3, "disagree": 0}, "mean_difference": -0.157, "mean_absolute_difference_as_percent_of_the_mean_size": 17.5, "mean_absolute_difference_in_changes_between_members_as_percent_of_their_mean_size": 9.9}, "r²SCAN against HSE06": {"on_each_member's_sign": {"agree": 3, "disagree": 0}, "on_each_pair's_order": {"agree": 3, "disagree": 0}, "mean_difference": -0.05, "mean_absolute_difference_as_percent_of_the_mean_size": 7.1, "mean_absolute_difference_in_changes_between_members_as_percent_of_their_mean_size": 19.7}, "r²SCAN+rVV10 against HSE06": {"on_each_member's_sign": {"agree": 3, "disagree": 0}, "on_each_pair's_order": {"agree": 3, "disagree": 0}, "mean_difference": -0.04, "mean_absolute_difference_as_percent_of_the_mean_size": 6.7, "mean_absolute_difference_in_changes_between_members_as_percent_of_their_mean_size": 22.5}, "RPBE against HSE06": {"on_each_member's_sign": {"agree": 2, "disagree": 0, "too_close_to_tell": 1}, "on_each_pair's_order": {"agree": 2, "disagree": 0, "too_close_to_tell": 1}, "mean_difference": 0.357, "mean_absolute_difference_as_percent_of_the_mean_size": 39.9, "mean_absolute_difference_in_changes_between_members_as_percent_of_their_mean_size": 29.6}}}, {"quantity": "the top's height over the separated reactants, with the site neutral, any molecule in the gas and any carrier at the band edge of 4H-SiC, in eV", "methods_and_checks": ["Plane-wave PAW DFT, with waves that fade out about a cutoff of 510 eV and end at 561, the one k-point (¼, ¼, ¼) and 0.01 eV of Gaussian smearing. A learned potential proposed each route, and r²SCAN and HSE06 each relaxed its ends and its elastic band, unless a member's note says otherwise. The other hybrids are single points on HSE06's path, and the other functionals on r²SCAN's. Each member has its own lowest route, so the partner atoms can differ, as well as what the series changes. A route has a start and an end. Each is this route's own local minimum, with the reactants or the products side by side, and their lowest form can lie well under it. A site alone was relaxed once from the clean stack's structure, with no search for lower forms. Against 10 measured activation energies of H₂'s reaction with dangling bonds and of the H's loss, with zero-point terms, HSE06 was 0.35 eV off on average (16% of their size). That missed our marks, but beat predicting no change between like cases. The others' mean misses were: HISS 0.36 eV (17%), r²SCAN 0.39 eV (18%). At the Si and Ge of a channel, its barriers counted from H₂ in the gas were on average 0.33 eV too low (21%), and its energies to free an H atom 0.48 eV too high (18%). Some of the measured barriers count from H₂ dissolved in the oxide, which could move that first error by 0.1 eV (6%) either way. Those are all in Si, SiGe, SiC or SiO₂, and no other material's, passivant's or step's energy was checked."], "members": [{"member": "H₂", "note": "The step is Si–Si + H₂ → Si–H + H–Si.", "HSE06": 2.54, "HISS": 2.61, "r²SCAN": 2.46, "r²SCAN+rVV10": 2.38, "RPBE": 2.85}, {"member": "H₂O", "note": "The step is Si–Si + H₂O → Si–OH + H–Si. In HSE06 and r²SCAN the program warned that an end may lie above its minimum, which would make the barrier from it too low.", "HSE06": 1.97, "HISS": 1.94, "r²SCAN": 1.79, "r²SCAN+rVV10": 1.59, "RPBE": 2.71}, {"member": "an H atom", "note": "The step is Si–Si + a free H atom → Si• + H–Si, or a bridge of H.", "HSE06": 0.2, "HISS": 0.19, "LC-ωPBE": 0.22, "r²SCAN": 0.05, "r²SCAN+rVV10": -0.02, "RPBE": 0.37}], "agreement": {"margin": 0.05, "all methods": {"on_each_member's_sign": {"agree": 2, "disagree": 0, "too_close_to_tell": 1}, "on_each_pair's_order": {"agree": 3, "disagree": 0}}, "HISS against HSE06": {"on_each_member's_sign": {"agree": 3, "disagree": 0}, "on_each_pair's_order": {"agree": 3, "disagree": 0}, "mean_difference": 0.01, "mean_absolute_difference_as_percent_of_the_mean_size": 2.3, "mean_absolute_difference_in_changes_between_members_as_percent_of_their_mean_size": 4.3}, "r²SCAN against HSE06": {"on_each_member's_sign": {"agree": 2, "disagree": 0, "too_close_to_tell": 1}, "on_each_pair's_order": {"agree": 3, "disagree": 0}, "mean_difference": -0.137, "mean_absolute_difference_as_percent_of_the_mean_size": 8.7, "mean_absolute_difference_in_changes_between_members_as_percent_of_their_mean_size": 4.3}, "r²SCAN+rVV10 against HSE06": {"on_each_member's_sign": {"agree": 2, "disagree": 0, "too_close_to_tell": 1}, "on_each_pair's_order": {"agree": 3, "disagree": 0}, "mean_difference": -0.253, "mean_absolute_difference_as_percent_of_the_mean_size": 16.1, "mean_absolute_difference_in_changes_between_members_as_percent_of_their_mean_size": 9.4}, "RPBE against HSE06": {"on_each_member's_sign": {"agree": 3, "disagree": 0}, "on_each_pair's_order": {"agree": 3, "disagree": 0}, "mean_difference": 0.407, "mean_absolute_difference_as_percent_of_the_mean_size": 25.9, "mean_absolute_difference_in_changes_between_members_as_percent_of_their_mean_size": 24.4}}}]}